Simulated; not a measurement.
{"series": "exchange with a surface group, as the reaction changes (crystal: In₀.₅Ga₀.₅P; face: (001)-2×2; cover of the other sites: H; at a surface P atom)", "what_changes": "the reaction", "about": "These values are gathered from the members' own records, and the series may have further members that aren't given here. A pair of members is compared in the methods that have both. The methods disagree on it if two put it in opposite orders, each by more than any stated margin, and it's otherwise too close to tell if one is within that margin. Signs are counted likewise. A percentage is null where the mean size is within the margin. Agreement between methods doesn't show that they're right.", "quantities": [{"quantity": "the barrier from the lowest earlier minimum on the surface to the saddle, in eV", "methods_and_checks": ["Plane-wave PAW DFT on slabs in the DFT code, with no zero-point terms. A learned potential proposed the structures, r²SCAN+rVV10 converged them, and any other method is a single point on those. This sort of step hasn't been checked against measurements. Where 17 of our saddles' energies from the gas were set against experiments, mostly for small molecules on silicon and metals, r²SCAN+rVV10 was off by 0.38 eV on average (70% of their mean size), and too low in 16. On the same structures the error was 0.30 eV (55%) in rev-vdW-DF2, 0.28 eV (51%) in RPBE. RPBE has no dispersion term, so can put a state that dispersion binds, as it does a large adsorbed molecule, far too high. The methods' agreement is therefore also counted without it."], "members": [{"member": "Al(CH₃)₃(g) + H* → Al(CH₃)₂* + CH₄(g)", "r²SCAN+rVV10": 0.87, "HSE06-D3(BJ)": 0.9, "rev-vdW-DF2": 0.82, "RPBE": 0.69, "ωB97M-V": 1.17}, {"member": "AsH₃(g) + H* → AsH₂* + H₂(g)", "r²SCAN+rVV10": 1.37, "HSE06-D3(BJ)": 1.48, "rev-vdW-DF2": 1.22, "RPBE": 1.33, "ωB97M-V": 2.0}, {"member": "Ga(CH₃)₃(g) + H* → Ga(CH₃)₂* + CH₄(g)", "r²SCAN+rVV10": 0.98, "HSE06-D3(BJ)": 1.02, "rev-vdW-DF2": 0.93, "RPBE": 0.75, "ωB97M-V": 1.29}, {"member": "Ga(C₂H₅)₃(g) + H* → Ga(C₂H₅)₂* + C₂H₆(g)", "r²SCAN+rVV10": 0.96, "HSE06-D3(BJ)": 0.99, "rev-vdW-DF2": 0.9, "RPBE": 0.62, "ωB97M-V": 1.27}, {"member": "In(CH₃)₃(g) + H* → In(CH₃)₂* + CH₄(g)", "r²SCAN+rVV10": 0.81, "HSE06-D3(BJ)": 0.86, "rev-vdW-DF2": 0.77, "RPBE": 0.58, "ωB97M-V": 1.12}, {"member": "Mg(C₅H₅)₂(g) + H* → MgC₅H₅* + C₅H₆(g)", "r²SCAN+rVV10": 0.72, "HSE06-D3(BJ)": 0.73, "rev-vdW-DF2": 0.64, "RPBE": 0.61, "ωB97M-V": 1.08}, {"member": "PH₃(g) + H* → PH₂* + H₂(g)", "r²SCAN+rVV10": 1.67, "HSE06-D3(BJ)": 1.8, "rev-vdW-DF2": 1.52, "RPBE": 1.59, "ωB97M-V": 2.42}, {"member": "SiH₄(g) + H* → SiH₃* + H₂(g)", "r²SCAN+rVV10": 1.32, "HSE06-D3(BJ)": 1.35, "rev-vdW-DF2": 1.32, "RPBE": 1.26, "ωB97M-V": 1.79}, {"member": "Zn(CH₃)₂(g) + H* → ZnCH₃* + CH₄(g)", "r²SCAN+rVV10": 0.91, "HSE06-D3(BJ)": 0.96, "rev-vdW-DF2": 0.93, "RPBE": 0.93, "ωB97M-V": 1.26}], "agreement": {"margin": 0.03, "all methods but RPBE": {"on_each_member's_sign": {"agree": 9, "disagree": 0}, "on_each_pair's_order": {"agree": 32, "disagree": 1, "too_close_to_tell": 3}}, "all methods": {"on_each_member's_sign": {"agree": 9, "disagree": 0}, "on_each_pair's_order": {"agree": 29, "disagree": 4, "too_close_to_tell": 3}}, "HSE06-D3(BJ) against r²SCAN+rVV10": {"on_each_member's_sign": {"agree": 9, "disagree": 0}, "on_each_pair's_order": {"agree": 34, "disagree": 0, "too_close_to_tell": 2}, "mean_difference": 0.0533, "mean_absolute_difference_as_percent_of_the_mean_size": 5.0, "mean_absolute_difference_in_changes_between_members_as_percent_of_their_mean_size": 12.1}, "rev-vdW-DF2 against r²SCAN+rVV10": {"on_each_member's_sign": {"agree": 9, "disagree": 0}, "on_each_pair's_order": {"agree": 32, "disagree": 1, "too_close_to_tell": 3}, "mean_difference": -0.0622, "mean_absolute_difference_as_percent_of_the_mean_size": 6.2, "mean_absolute_difference_in_changes_between_members_as_percent_of_their_mean_size": 18.9}, "ωB97M-V against r²SCAN+rVV10": {"on_each_member's_sign": {"agree": 9, "disagree": 0}, "on_each_pair's_order": {"agree": 33, "disagree": 0, "too_close_to_tell": 3}, "mean_difference": 0.421, "mean_absolute_difference_as_percent_of_the_mean_size": 39.4, "mean_absolute_difference_in_changes_between_members_as_percent_of_their_mean_size": 48.5}, "RPBE against r²SCAN+rVV10": {"on_each_member's_sign": {"agree": 9, "disagree": 0}, "on_each_pair's_order": {"agree": 30, "disagree": 3, "too_close_to_tell": 3}, "mean_difference": -0.139, "mean_absolute_difference_as_percent_of_the_mean_size": 13.4, "mean_absolute_difference_in_changes_between_members_as_percent_of_their_mean_size": 38.0}}}, {"quantity": "the largest rise on the whole way from the reactants to the products, any desorption included, in eV", "methods_and_checks": ["Plane-wave PAW DFT on slabs in the DFT code, with no zero-point terms. A learned potential proposed the structures, r²SCAN+rVV10 converged them, and any other method is a single point on those. This sort of step hasn't been checked against measurements. Where 17 of our saddles' energies from the gas were set against experiments, mostly for small molecules on silicon and metals, r²SCAN+rVV10 was off by 0.38 eV on average (70% of their mean size), and too low in 16. On the same structures the error was 0.30 eV (55%) in rev-vdW-DF2, 0.28 eV (51%) in RPBE. RPBE has no dispersion term, so can put a state that dispersion binds, as it does a large adsorbed molecule, far too high. The methods' agreement is therefore also counted without it."], "members": [{"member": "Al(CH₃)₃(g) + H* → Al(CH₃)₂* + CH₄(g)", "r²SCAN+rVV10": 0.87, "HSE06-D3(BJ)": 0.9, "rev-vdW-DF2": 0.82, "RPBE": 0.69, "ωB97M-V": 1.17}, {"member": "AsH₃(g) + H* → AsH₂* + H₂(g)", "r²SCAN+rVV10": 1.37, "HSE06-D3(BJ)": 1.48, "rev-vdW-DF2": 1.22, "RPBE": 1.48, "ωB97M-V": 2.0}, {"member": "Ga(CH₃)₃(g) + H* → Ga(CH₃)₂* + CH₄(g)", "r²SCAN+rVV10": 0.98, "HSE06-D3(BJ)": 1.02, "rev-vdW-DF2": 0.93, "RPBE": 0.81, "ωB97M-V": 1.29}, {"member": "Ga(C₂H₅)₃(g) + H* → Ga(C₂H₅)₂* + C₂H₆(g)", "r²SCAN+rVV10": 0.96, "HSE06-D3(BJ)": 0.99, "rev-vdW-DF2": 0.9, "RPBE": 0.85, "ωB97M-V": 1.27}, {"member": "In(CH₃)₃(g) + H* → In(CH₃)₂* + CH₄(g)", "r²SCAN+rVV10": 0.81, "HSE06-D3(BJ)": 0.86, "rev-vdW-DF2": 0.77, "RPBE": 0.63, "ωB97M-V": 1.12}, {"member": "Mg(C₅H₅)₂(g) + H* → MgC₅H₅* + C₅H₆(g)", "r²SCAN+rVV10": 1.02, "HSE06-D3(BJ)": 1.03, "rev-vdW-DF2": 0.85, "RPBE": 1.23, "ωB97M-V": 1.14}, {"member": "PH₃(g) + H* → PH₂* + H₂(g)", "r²SCAN+rVV10": 1.67, "HSE06-D3(BJ)": 1.8, "rev-vdW-DF2": 1.52, "RPBE": 1.69, "ωB97M-V": 2.42}, {"member": "SiH₄(g) + H* → SiH₃* + H₂(g)", "r²SCAN+rVV10": 1.32, "HSE06-D3(BJ)": 1.35, "rev-vdW-DF2": 1.32, "RPBE": 1.43, "ωB97M-V": 1.79}, {"member": "Zn(CH₃)₂(g) + H* → ZnCH₃* + CH₄(g)", "r²SCAN+rVV10": 0.91, "HSE06-D3(BJ)": 0.96, "rev-vdW-DF2": 0.93, "RPBE": 1.22, "ωB97M-V": 1.26}], "agreement": {"margin": 0.03, "all methods but RPBE": {"on_each_member's_sign": {"agree": 9, "disagree": 0}, "on_each_pair's_order": {"agree": 27, "disagree": 4, "too_close_to_tell": 5}}, "all methods": {"on_each_member's_sign": {"agree": 9, "disagree": 0}, "on_each_pair's_order": {"agree": 27, "disagree": 6, "too_close_to_tell": 3}}, "HSE06-D3(BJ) against r²SCAN+rVV10": {"on_each_member's_sign": {"agree": 9, "disagree": 0}, "on_each_pair's_order": {"agree": 33, "disagree": 0, "too_close_to_tell": 3}, "mean_difference": 0.0533, "mean_absolute_difference_as_percent_of_the_mean_size": 4.8, "mean_absolute_difference_in_changes_between_members_as_percent_of_their_mean_size": 13.4}, "rev-vdW-DF2 against r²SCAN+rVV10": {"on_each_member's_sign": {"agree": 9, "disagree": 0}, "on_each_pair's_order": {"agree": 28, "disagree": 4, "too_close_to_tell": 4}, "mean_difference": -0.0722, "mean_absolute_difference_as_percent_of_the_mean_size": 7.0, "mean_absolute_difference_in_changes_between_members_as_percent_of_their_mean_size": 24.7}, "ωB97M-V against r²SCAN+rVV10": {"on_each_member's_sign": {"agree": 9, "disagree": 0}, "on_each_pair's_order": {"agree": 28, "disagree": 3, "too_close_to_tell": 5}, "mean_difference": 0.394, "mean_absolute_difference_as_percent_of_the_mean_size": 35.8, "mean_absolute_difference_in_changes_between_members_as_percent_of_their_mean_size": 66.5}, "RPBE against r²SCAN+rVV10": {"on_each_member's_sign": {"agree": 9, "disagree": 0}, "on_each_pair's_order": {"agree": 32, "disagree": 2, "too_close_to_tell": 2}, "mean_difference": 0.0133, "mean_absolute_difference_as_percent_of_the_mean_size": 14.1, "mean_absolute_difference_in_changes_between_members_as_percent_of_their_mean_size": 67.2}}}, {"quantity": "the saddle's energy from the gas, in eV", "methods_and_checks": ["Plane-wave PAW DFT on slabs in the DFT code, with no zero-point terms. A learned potential proposed the structures, r²SCAN+rVV10 converged them, and any other method is a single point on those. This sort of step hasn't been checked against measurements. Where 17 of our saddles' energies from the gas were set against experiments, mostly for small molecules on silicon and metals, r²SCAN+rVV10 was off by 0.38 eV on average (70% of their mean size), and too low in 16. On the same structures the error was 0.30 eV (55%) in rev-vdW-DF2, 0.28 eV (51%) in RPBE. RPBE has no dispersion term, so can put a state that dispersion binds, as it does a large adsorbed molecule, far too high. The methods' agreement is therefore also counted without it."], "members": [{"member": "Al(CH₃)₃(g) + H* → Al(CH₃)₂* + CH₄(g)", "r²SCAN+rVV10": -0.28, "HSE06-D3(BJ)": -0.44, "rev-vdW-DF2": -0.2, "RPBE": 0.55, "ωB97M-V": -0.01}, {"member": "AsH₃(g) + H* → AsH₂* + H₂(g)", "r²SCAN+rVV10": 1.04, "HSE06-D3(BJ)": 1.01, "rev-vdW-DF2": 0.93, "RPBE": 1.48, "ωB97M-V": 1.6}, {"member": "Ga(CH₃)₃(g) + H* → Ga(CH₃)₂* + CH₄(g)", "r²SCAN+rVV10": -0.01, "HSE06-D3(BJ)": -0.13, "rev-vdW-DF2": 0.07, "RPBE": 0.81, "ωB97M-V": 0.29}, {"member": "Ga(C₂H₅)₃(g) + H* → Ga(C₂H₅)₂* + C₂H₆(g)", "r²SCAN+rVV10": -0.36, "HSE06-D3(BJ)": -0.51, "rev-vdW-DF2": -0.26, "RPBE": 0.85, "ωB97M-V": -0.1}, {"member": "In(CH₃)₃(g) + H* → In(CH₃)₂* + CH₄(g)", "r²SCAN+rVV10": -0.23, "HSE06-D3(BJ)": -0.36, "rev-vdW-DF2": -0.12, "RPBE": 0.63, "ωB97M-V": 0.05}, {"member": "Mg(C₅H₅)₂(g) + H* → MgC₅H₅* + C₅H₆(g)", "r²SCAN+rVV10": -0.17, "HSE06-D3(BJ)": -0.38, "rev-vdW-DF2": -0.14, "RPBE": 1.23, "ωB97M-V": 0.05}, {"member": "PH₃(g) + H* → PH₂* + H₂(g)", "r²SCAN+rVV10": 1.3, "HSE06-D3(BJ)": 1.32, "rev-vdW-DF2": 1.18, "RPBE": 1.69, "ωB97M-V": 2.0}, {"member": "SiH₄(g) + H* → SiH₃* + H₂(g)", "r²SCAN+rVV10": 1.05, "HSE06-D3(BJ)": 0.96, "rev-vdW-DF2": 1.06, "RPBE": 1.43, "ωB97M-V": 1.44}, {"member": "Zn(CH₃)₂(g) + H* → ZnCH₃* + CH₄(g)", "r²SCAN+rVV10": 0.29, "HSE06-D3(BJ)": 0.25, "rev-vdW-DF2": 0.48, "RPBE": 1.22, "ωB97M-V": 0.66}], "agreement": {"margin": 0.03, "all methods but RPBE": {"on_each_member's_sign": {"agree": 5, "disagree": 3, "too_close_to_tell": 1}, "on_each_pair's_order": {"agree": 34, "disagree": 1, "too_close_to_tell": 1}}, "all methods": {"on_each_member's_sign": {"agree": 4, "disagree": 5}, "on_each_pair's_order": {"agree": 29, "disagree": 5, "too_close_to_tell": 2}}, "HSE06-D3(BJ) against r²SCAN+rVV10": {"on_each_member's_sign": {"agree": 8, "disagree": 0, "too_close_to_tell": 1}, "on_each_pair's_order": {"agree": 34, "disagree": 0, "too_close_to_tell": 2}, "mean_difference": -0.101, "mean_absolute_difference_as_percent_of_the_mean_size": 20.1, "mean_absolute_difference_in_changes_between_members_as_percent_of_their_mean_size": 11.5}, "rev-vdW-DF2 against r²SCAN+rVV10": {"on_each_member's_sign": {"agree": 8, "disagree": 0, "too_close_to_tell": 1}, "on_each_pair's_order": {"agree": 34, "disagree": 0, "too_close_to_tell": 2}, "mean_difference": 0.0411, "mean_absolute_difference_as_percent_of_the_mean_size": 17.5, "mean_absolute_difference_in_changes_between_members_as_percent_of_their_mean_size": 15.6}, "ωB97M-V against r²SCAN+rVV10": {"on_each_member's_sign": {"agree": 5, "disagree": 2, "too_close_to_tell": 2}, "on_each_pair's_order": {"agree": 34, "disagree": 0, "too_close_to_tell": 2}, "mean_difference": 0.372, "mean_absolute_difference_as_percent_of_the_mean_size": 70.8, "mean_absolute_difference_in_changes_between_members_as_percent_of_their_mean_size": 23.1}, "RPBE against r²SCAN+rVV10": {"on_each_member's_sign": {"agree": 4, "disagree": 4, "too_close_to_tell": 1}, "on_each_pair's_order": {"agree": 30, "disagree": 4, "too_close_to_tell": 2}, "mean_difference": 0.807, "mean_absolute_difference_as_percent_of_the_mean_size": 153.5, "mean_absolute_difference_in_changes_between_members_as_percent_of_their_mean_size": 55.5}}}, {"quantity": "the adsorption energy, in eV", "methods_and_checks": ["Plane-wave PAW DFT on slabs in the DFT code, with no zero-point terms. A learned potential proposed the structures, r²SCAN+rVV10 converged them, and any other method is a single point on those. This sort of step hasn't been checked against measurements. Where 17 of our saddles' energies from the gas were set against experiments, mostly for small molecules on silicon and metals, r²SCAN+rVV10 was off by 0.38 eV on average (70% of their mean size), and too low in 16. On the same structures the error was 0.30 eV (55%) in rev-vdW-DF2, 0.28 eV (51%) in RPBE. RPBE has no dispersion term, so can put a state that dispersion binds, as it does a large adsorbed molecule, far too high. The methods' agreement is therefore also counted without it."], "members": [{"member": "Al(CH₃)₃(g) + H* → Al(CH₃)₂* + CH₄(g)", "r²SCAN+rVV10": -1.15, "HSE06-D3(BJ)": -1.34, "rev-vdW-DF2": -1.02, "RPBE": -0.13, "ωB97M-V": -1.18}, {"member": "AsH₃(g) + H* → AsH₂* + H₂(g)", "r²SCAN+rVV10": -0.33, "HSE06-D3(BJ)": -0.47, "rev-vdW-DF2": -0.29, "RPBE": 0.15, "ωB97M-V": -0.39}, {"member": "Ga(CH₃)₃(g) + H* → Ga(CH₃)₂* + CH₄(g)", "r²SCAN+rVV10": -0.99, "HSE06-D3(BJ)": -1.15, "rev-vdW-DF2": -0.85, "RPBE": 0.06, "ωB97M-V": -1.0}, {"member": "Ga(C₂H₅)₃(g) + H* → Ga(C₂H₅)₂* + C₂H₆(g)", "r²SCAN+rVV10": -1.32, "HSE06-D3(BJ)": -1.51, "rev-vdW-DF2": -1.16, "RPBE": 0.22, "ωB97M-V": -1.37}, {"member": "In(CH₃)₃(g) + H* → In(CH₃)₂* + CH₄(g)", "r²SCAN+rVV10": -1.04, "HSE06-D3(BJ)": -1.22, "rev-vdW-DF2": -0.89, "RPBE": 0.06, "ωB97M-V": -1.07}, {"member": "Mg(C₅H₅)₂(g) + H* → MgC₅H₅* + C₅H₆(g)", "r²SCAN+rVV10": -0.89, "HSE06-D3(BJ)": -1.11, "rev-vdW-DF2": -0.78, "RPBE": 0.62, "ωB97M-V": -1.04}, {"member": "PH₃(g) + H* → PH₂* + H₂(g)", "r²SCAN+rVV10": -0.37, "HSE06-D3(BJ)": -0.48, "rev-vdW-DF2": -0.33, "RPBE": 0.11, "ωB97M-V": -0.42}, {"member": "SiH₄(g) + H* → SiH₃* + H₂(g)", "r²SCAN+rVV10": -0.28, "HSE06-D3(BJ)": -0.39, "rev-vdW-DF2": -0.26, "RPBE": 0.17, "ωB97M-V": -0.35}, {"member": "Zn(CH₃)₂(g) + H* → ZnCH₃* + CH₄(g)", "r²SCAN+rVV10": -0.62, "HSE06-D3(BJ)": -0.71, "rev-vdW-DF2": -0.45, "RPBE": 0.29, "ωB97M-V": -0.6}], "agreement": {"margin": 0.03, "all methods but RPBE": {"on_each_member's_sign": {"agree": 9, "disagree": 0}, "on_each_pair's_order": {"agree": 32, "disagree": 1, "too_close_to_tell": 3}}, "all methods": {"on_each_member's_sign": {"agree": 1, "disagree": 8}, "on_each_pair's_order": {"agree": 18, "disagree": 14, "too_close_to_tell": 4}}, "HSE06-D3(BJ) against r²SCAN+rVV10": {"on_each_member's_sign": {"agree": 9, "disagree": 0}, "on_each_pair's_order": {"agree": 35, "disagree": 0, "too_close_to_tell": 1}, "mean_difference": -0.154, "mean_absolute_difference_as_percent_of_the_mean_size": 19.9, "mean_absolute_difference_in_changes_between_members_as_percent_of_their_mean_size": 11.5}, "rev-vdW-DF2 against r²SCAN+rVV10": {"on_each_member's_sign": {"agree": 9, "disagree": 0}, "on_each_pair's_order": {"agree": 35, "disagree": 0, "too_close_to_tell": 1}, "mean_difference": 0.107, "mean_absolute_difference_as_percent_of_the_mean_size": 13.7, "mean_absolute_difference_in_changes_between_members_as_percent_of_their_mean_size": 14.5}, "ωB97M-V against r²SCAN+rVV10": {"on_each_member's_sign": {"agree": 9, "disagree": 0}, "on_each_pair's_order": {"agree": 33, "disagree": 1, "too_close_to_tell": 2}, "mean_difference": -0.0478, "mean_absolute_difference_as_percent_of_the_mean_size": 6.7, "mean_absolute_difference_in_changes_between_members_as_percent_of_their_mean_size": 11.3}, "RPBE against r²SCAN+rVV10": {"on_each_member's_sign": {"agree": 1, "disagree": 8}, "on_each_pair's_order": {"agree": 21, "disagree": 13, "too_close_to_tell": 2}, "mean_difference": 0.949, "mean_absolute_difference_as_percent_of_the_mean_size": 122.2, "mean_absolute_difference_in_changes_between_members_as_percent_of_their_mean_size": 106.0}}}, {"quantity": "the reaction energy, in eV", "methods_and_checks": ["Plane-wave PAW DFT on slabs in the DFT code, with no zero-point terms. A learned potential proposed the structures, r²SCAN+rVV10 converged them, and any other method is a single point on those. This sort of step hasn't been checked against measurements. Where 17 of our saddles' energies from the gas were set against experiments, mostly for small molecules on silicon and metals, r²SCAN+rVV10 was off by 0.38 eV on average (70% of their mean size), and too low in 16. On the same structures the error was 0.30 eV (55%) in rev-vdW-DF2, 0.28 eV (51%) in RPBE. RPBE has no dispersion term, so can put a state that dispersion binds, as it does a large adsorbed molecule, far too high. The methods' agreement is therefore also counted without it."], "members": [{"member": "Al(CH₃)₃(g) + H* → Al(CH₃)₂* + CH₄(g)", "r²SCAN+rVV10": -1.63, "HSE06-D3(BJ)": -1.78, "rev-vdW-DF2": -1.54, "RPBE": -1.11, "ωB97M-V": -1.51}, {"member": "AsH₃(g) + H* → AsH₂* + H₂(g)", "r²SCAN+rVV10": -0.29, "HSE06-D3(BJ)": -0.39, "rev-vdW-DF2": -0.34, "RPBE": -0.04, "ωB97M-V": -0.23}, {"member": "Ga(CH₃)₃(g) + H* → Ga(CH₃)₂* + CH₄(g)", "r²SCAN+rVV10": -1.55, "HSE06-D3(BJ)": -1.66, "rev-vdW-DF2": -1.47, "RPBE": -0.98, "ωB97M-V": -1.4}, {"member": "Ga(C₂H₅)₃(g) + H* → Ga(C₂H₅)₂* + C₂H₆(g)", "r²SCAN+rVV10": -1.79, "HSE06-D3(BJ)": -1.95, "rev-vdW-DF2": -1.71, "RPBE": -1.1, "ωB97M-V": -1.67}, {"member": "In(CH₃)₃(g) + H* → In(CH₃)₂* + CH₄(g)", "r²SCAN+rVV10": -1.88, "HSE06-D3(BJ)": -2.0, "rev-vdW-DF2": -1.75, "RPBE": -1.23, "ωB97M-V": -1.74}, {"member": "Mg(C₅H₅)₂(g) + H* → MgC₅H₅* + C₅H₆(g)", "r²SCAN+rVV10": 0.06, "HSE06-D3(BJ)": -0.2, "rev-vdW-DF2": -0.05, "RPBE": 0.12, "ωB97M-V": 0.04}, {"member": "PH₃(g) + H* → PH₂* + H₂(g)", "r²SCAN+rVV10": -0.18, "HSE06-D3(BJ)": -0.24, "rev-vdW-DF2": -0.22, "RPBE": 0.07, "ωB97M-V": -0.1}, {"member": "SiH₄(g) + H* → SiH₃* + H₂(g)", "r²SCAN+rVV10": -0.33, "HSE06-D3(BJ)": -0.42, "rev-vdW-DF2": -0.35, "RPBE": -0.08, "ωB97M-V": -0.28}, {"member": "Zn(CH₃)₂(g) + H* → ZnCH₃* + CH₄(g)", "r²SCAN+rVV10": -1.21, "HSE06-D3(BJ)": -1.29, "rev-vdW-DF2": -1.11, "RPBE": -0.94, "ωB97M-V": -1.12}], "agreement": {"margin": 0.03, "all methods but RPBE": {"on_each_member's_sign": {"agree": 8, "disagree": 1}, "on_each_pair's_order": {"agree": 35, "disagree": 0, "too_close_to_tell": 1}}, "all methods": {"on_each_member's_sign": {"agree": 7, "disagree": 2}, "on_each_pair's_order": {"agree": 34, "disagree": 0, "too_close_to_tell": 2}}, "HSE06-D3(BJ) against r²SCAN+rVV10": {"on_each_member's_sign": {"agree": 8, "disagree": 1}, "on_each_pair's_order": {"agree": 35, "disagree": 0, "too_close_to_tell": 1}, "mean_difference": -0.126, "mean_absolute_difference_as_percent_of_the_mean_size": 12.7, "mean_absolute_difference_in_changes_between_members_as_percent_of_their_mean_size": 7.2}, "rev-vdW-DF2 against r²SCAN+rVV10": {"on_each_member's_sign": {"agree": 8, "disagree": 1}, "on_each_pair's_order": {"agree": 35, "disagree": 0, "too_close_to_tell": 1}, "mean_difference": 0.0289, "mean_absolute_difference_as_percent_of_the_mean_size": 7.8, "mean_absolute_difference_in_changes_between_members_as_percent_of_their_mean_size": 10.7}, "ωB97M-V against r²SCAN+rVV10": {"on_each_member's_sign": {"agree": 9, "disagree": 0}, "on_each_pair's_order": {"agree": 36, "disagree": 0}, "mean_difference": 0.0878, "mean_absolute_difference_as_percent_of_the_mean_size": 9.3, "mean_absolute_difference_in_changes_between_members_as_percent_of_their_mean_size": 6.7}, "RPBE against r²SCAN+rVV10": {"on_each_member's_sign": {"agree": 8, "disagree": 1}, "on_each_pair's_order": {"agree": 35, "disagree": 0, "too_close_to_tell": 1}, "mean_difference": 0.39, "mean_absolute_difference_as_percent_of_the_mean_size": 39.3, "mean_absolute_difference_in_changes_between_members_as_percent_of_their_mean_size": 28.1}}}]}